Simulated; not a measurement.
{"formula": "In3AsP2", "space_group": "Cc", "property": "point defect", "of": {"defect": "In vacancy", "site": ["In", "4a", 0.0118, 0.4124, 0.0086]}, "method": {"name": "r²SCAN+rVV10 supercell at one k-point, searched from several starting structures in PBEsol, corrected for its size, and set against HSE06's band edges", "program": "VASP 6.6.1, with our DFT code for the band edges and the permittivity, and pydefect 0.10.1 for the correction", "known_error": "This sort of defect wasn't checked systematically, but donors' levels deeper than 0.1 eV were 0.4 eV from measured ones on average, and anion vacancies' 0.6 eV; formation energies were 0.5 eV off for Schottky and Frenkel pairs, nearly all in halides, and a like calculation of neutral oxygen vacancies was 0.8 eV off."}, "caution": "Some of these results are doubtful; see the notes after them.", "values": {"host_band_gap_eV": 1.07, "stable_charges": [1, -3], "transition_levels": [{"charges": "+1/-3", "above_valence_band_eV": 0.87, "below_conduction_band_eV": 0.2}], "formation_energy_with_fermi_level_at_valence_band_top_eV": {"+1": 1.89, "0": 2.86, "-1": 3.94, "-2": 4.6, "-3": 5.36}, "formation_energy_with_fermi_level_in_mid_gap_eV": 2.43, "growth_for_these_energies": {"favours_the_defect": "most", "chemical_potentials_from_elements_at_0_K_eV": {"In": -0.7}, "in_equilibrium_with": ["elemental P", "solid InAs from the Materials Project"]}, "opposite_growth": {"chemical_potentials_from_elements_at_0_K_eV": {"In": 0.0}, "in_equilibrium_with": ["elemental In"], "adds_to_formation_energy_eV": 0.7}, "capture_of_a_carrier": {"charge_before": -3, "captures": "hole", "zero_phonon_line_eV": 0.76, "relaxation_energy_eV": 0.08, "mean_phonon_energy_meV": null, "huang_rhys_factor": null, "classical_barrier_to_nonradiative_capture_eV": null, "emission_peak_if_radiative_eV": 0.68, "emission_width_at_300_K_eV": 0.15}}, "structure": {"cell": {"a": 7.286, "b": 12.624, "c": 7.284, "beta": 109.45}, "sites": [["In", "4a", 0, 0.083, 0], ["In", "4a", 0.0097, 0.2459, 0.5008], ["In", "4a", 0.0118, 0.4124, 0.0086], ["As", "4a", 0.3821, 0.0842, 0.1275], ["P", "4a", 0.3819, 0.2517, 0.6285], ["P", "4a", 0.3825, 0.417, 0.1282]], "relaxed_in": "r²SCAN+rVV10", "starting_structure": "a calculated one from the Alexandria database"}, "ground_state": {"method": "r²SCAN+rVV10", "program": "our DFT code", "energy_above_hull_meV_per_atom": 2, "magnetic_order": "none"}, "notes_on_the_results": {"notes": ["Charges from +1 to −3 were calculated, in a supercell of 48 atoms whose images lie 11.1 Å apart. There, at one mean-value k-point, away from Γ, VASP relaxed 20 defect structures with PBEsol, and then, with r²SCAN+rVV10, the best at each charge that the defect held. A relaxation stops, often at its first step in the second functional, once it is predicted to gain under 4 meV more in the first or 8 meV in the second, and that gain is counted. One that runs out of steps may have up to 50 meV left. The size correction (after Kumagai and Oba) uses a static permittivity of 13.4. Of three sites it is on the one that is lowest at a charge of −1, by 0.20 and 0.22 eV in PBEsol. Its other charges were started only there, and on another site its levels may differ.", "Aligned by the mean electrostatic potential, HSE06's valence-band top lies 0.20 eV below r²SCAN+rVV10's, and its conduction-band bottom 0.13 eV above r²SCAN+rVV10's, whose gap is 0.74 eV with the supercell's settings. Unless it is said below, a deep level stays put while those edges move, so its depth changes by that edge's shift.", "The level (+1/−3) takes more than one electron at once (negative U), and there the charge 0 lies 0.10 eV higher, −1 lies 0.31 eV higher and −2 lies 0.10 eV higher.", "At a charge of +1, one As atom nearby moves 2.5 Å, into the empty site, and then has 2 P at 2.40 Å and 1 As at 2.52 Å. At a charge of −3, its 2 nearest P (at first 2.55 Å away) move about 0.3 Å inwards, and its 2 nearest As (at first 2.62 Å away) move about 0.4 Å inwards.", "At a charge of −1 it or the atoms near it can rearrange, but the best such structure that was found misses being stable by 0.31 eV where it comes nearest: one As atom nearby moves 2.4 Å, into the empty site, and then has 2 P at 2.40 to 2.50 Å and 1 As at 2.53 Å.", "These energies put the crystal 2 meV per atom above its competing phases of other formulas, which is within the functional's error, so it is taken as level with them, which narrows the chemical potentials' range or fixes them.", "At a charge of −3 the defect can capture a hole from the valence-band top, which frees 0.76 eV. The atoms then move, by 2.1 amu^½ Å in mass-weighted distance, and give 0.08 eV to phonons, so the emission peaks at 0.68 eV. Of that relaxation, 0.03 eV is the correction for the cell's size, mostly for the ions' polarisation beyond it. The motion and its forces are only those within the cell. They relax too little within the cell for the phonons' energy to be told from noise, but by a classical estimate the band is 0.15 eV wide at half its height at 300 K. As it came, that energy is 18 meV, for a Huang–Rhys factor of 4.5, which is only for information. The two states' parabolas cross 1.4 eV up, which is the classical barrier to capture without light. Any error in HSE06's gap passes into these energies. This capture is at the level (−2/−3), 0.76 eV above the valence-band top and 0.30 eV below the conduction-band bottom. That isn't among the levels above, since the state at a charge of −2 misses being stable by 0.10 eV where it comes nearest. In that state, with one unpaired electron and 40% of the atoms' spin on one As and one P, its 2 nearest P (at first 2.55 Å away) move about 0.3 Å inwards, and its 2 nearest As (at first 2.62 Å away) move about 0.4 Å inwards. With so little relaxation the barrier can't be told from noise either. In our tests in GaN, this method's emission peaks were 0.15 to 0.9 eV too low.", "That near the conduction-band bottom, and at so high a charge, (+1/−3) may not lie in the gap at all, given the error of the correction for the cell's size.", "The size correction reaches 1.8 eV, so the energy at a charge of −3 is less sure. At a charge of +1 it has in effect become As on In's site beside a vacancy of As. No barrier to that change was calculated, so a plain vacancy may persist, with other levels. Only the nearest neighbours are listed, so longer bonds may be left out.", "The remaining notes are on the crystal's structure and ground state.", "At its size, the gap in r²SCAN+rVV10 is typically 20 to 40% too narrow, by our tests, and can be under half the real one."]}, "run_times": {"this_property": ["Our DFT code, r²SCAN single point, 2 runs (12 atoms): 7 s (36 k-points) and 27 s (5×5×5 k-mesh) on 4 vCPUs.", "Our DFT code, r²SCAN single point with band energies, 2 runs (12 atoms): 12 s (4×4×4 k-mesh, bands at 4 k-points) and 39 s (80 k-points, bands at 129 k-points) on 4 vCPUs.", "Our DFT code, r²SCAN single point with band energies (12 atoms, 80 k-points, bands at 5 k-points): 8 s on 16 vCPUs (Intel Xeon).", "Our DFT code, HSE06 single point (12 atoms, 60 k-points): 3.5 min on 16 vCPUs (Intel Xeon).", "Our DFT code, r²SCAN DFPT Γ-point phonons, permittivity and Born charges with their ground state (12 atoms, 5×5×5 k-mesh, further k-points of its own for the field's response): 2.0 min on 16 vCPUs (AMD EPYC).", "pydefect, finite-size charge corrections, 23 runs: 2 s each on 4 vCPUs, summing to 46 s.", "Its runs, timed or not, include those on the perfect crystal, and any on an element, but not those behind its hull of competing phases."]}}